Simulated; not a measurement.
{"material": "Sn(100) on N-ended TaN(10−12) (tungsten carbide structure)", "family": "metal films on conducting carbides and nitrides", "design": {"metal": "Sn(100)", "substrate": "theta-TaN(10-12):N"}, "interface": "Sn(100) on N-ended TaN(10−12) (tungsten carbide structure)", "metal_structure": "β-tin", "model": "A clean film on a clean face, at 0 K. It is strained to a common cell with at least six of its atoms to a layer, and never to a smaller one or a multiple of that, even where the two lattices match, so it usually meets the face at many different sites. The work of adhesion is the work to part them, or twice the metal's surface energy if that is less. The contact angle follows from it by the Young–Dupré equation.", "method": "r²SCAN+rVV10 with PAW at 450 eV, in the DFT code. The learned potential PET-MAD searched for the face's reconstruction and the film's placing, and DFT relaxed the lowest that it found, with the ceramic's lower half held and the film's outer layers rigid. There is no dipole correction. Each material's crystal and surface energy, and an insulator's band edges, were calculated once beforehand, and aren't among this design's timed runs.", "check_against_measurements": {"summary": "The work of adhesion was compared with published wetting, mostly read at second hand (Samsonov 1980, Xiao 1996, Nicholas 1998, Frage 2002, and others). Nearly all is of liquid drops, whose works were divided by 0.78, the median ratio of the liquids' measured tensions to the calculated surface energies. Only six pairs on these crystals were scored, too few for a verdict. Changes between Ag, Cu, Co and Ni on TiN were 0.89 J/m² off, against 1.68 for predicting none. The one change of substrate was 2.7 J/m² off, against a single doubtful angle for Co on ZrN, so the least change is supported only for a change of metal. On TiN and TiC, Ag, Cu, Co and Sn came out 0.5 to 1.2 J/m² too high. Pairs that reacted in the laboratory or were disputed were left out, though some are allowed here, such as Co on TiC. The angle was not scored, and the height is unchecked. Those six are all on the rock salt structure. Two that were found later, Cu on Mo₂C and Ag on Ti₂SnC, were missed by 0.1 and 0.2 J/m². The second was calculated to wet fully, so its value is just twice silver's surface energy. The other structures are unchecked, as are films of Sb, Bi and compounds.", "properties": {"work of adhesion": {"bar": "missed, with an error in a change of 1.30 J/m² where at most 0.45 was allowed, on 4 independent changes where 8 were needed", "least_change_taken_as_resolved": "1.5 J/m²"}}}, "known_limit": "The work to part is the strained film's, while the metal's surface energy is the unstrained one. The contact angle, the cap on the work of adhesion and any interface energy therefore mix the two, and may be biased where the strain changes the film's area by over 5%, as it does in this cell. The size of that bias wasn't calculated.", "warnings": ["This face's ending names its highest atoms, or an ionic crystal's highest cation, which needn't make up its whole outer plane."], "caution": "Some of these results are doubtful; see the notes after them.", "work_of_adhesion_J_per_m2": 1.19, "work_to_part_J_per_m2": 1.23, "work_to_part_before_sides_relax_J_per_m2": 2.08, "work_to_part_by_PET_MAD_J_per_m2": 0.99, "given_back_as_sides_relax_J_per_m2": {"film": 0.24, "ceramic": 0.61}, "contact_angle_degrees": 0, "metal_surface_energy_J_per_m2": 0.59, "ceramic_surface_energy_mean_of_both_faces_J_per_m2": 3.75, "first_layer_above_highest_ceramic_atom_angstrom": 1.83, "first_layer_to_nearest_ceramic_atom": {"Sn–N": {"least_angstrom": 2.13, "mean_angstrom": 2.67, "film_atoms": 12, "film_atoms_near_the_least": 6, "near_means_within_angstrom": 0.35}, "Sn–Ta": {"least_angstrom": 2.9, "mean_angstrom": 3.12, "film_atoms": 12, "film_atoms_near_the_least": 9, "near_means_within_angstrom": 0.35}}, "in_the_top_angstrom_of_a_cell_of_the_bare_face": "1 N and 1 Ta", "area_angstrom2": 119.7, "film_principal_strains": [0.0552, 0.021], "angle_as_laid_between_film_shortest_in_plane_bond_and_face_shortest_repeat_degrees": 13.4, "k_mesh": [4, 2, 1], "crystals": ["TaN is indexed in P-6m2, with a = 2.930 Å, c = 2.880 Å, as DFT relaxed it. It started from the Crystallography Open Database's entry 1538016, which PET-MAD relaxed first."], "structure_relaxed_by_PET_MAD": {"cell_angstrom": [[6.529, 0.0, 0.0], [-2.674, 18.328, 0.0], [0.0, 0.0, 29.73]], "elements": ["N", "N", "N", "N", "N", "N", "N", "Ta", "Ta", "Ta", "Ta", "Ta", "Ta", "Ta", "N", "N", "N", "N", "N", "N", "N", "Ta", "Ta", "Ta", "Ta", "Ta", "Ta", "Ta", "N", "N", "N", "N", "N", "N", "N", "Ta", "Ta", "Ta", "Ta", "Ta", "Ta", "Ta", "N", "N", "N", "N", "N", "N", "N", "Ta", "Ta", "Ta", "Ta", "Ta", "Ta", "Ta", "N", "N", "N", "N", "N", "N", "N", "Ta", "Ta", "Ta", "Ta", "Ta", "Ta", "Ta", "N", "N", "N", "N", "N", "N", "N", "Ta", "Ta", "Ta", "Ta", "Ta", "Ta", "Ta", "N", "N", "N", "N", "N", "N", "N", "Ta", "Ta", "Ta", "Ta", "Ta", "Ta", "Ta", "Sn", "Sn", "Sn", "Sn", "Sn", "Sn", "Sn", "Sn", "Sn", "Sn", "Sn", "Sn", "Sn", "Sn", "Sn", "Sn", "Sn", "Sn", "Sn", "Sn", "Sn", "Sn", "Sn", "Sn", "Sn", "Sn", "Sn", "Sn", "Sn", "Sn", "Sn", "Sn", "Sn", "Sn", "Sn", "Sn", "Sn", "Sn", "Sn", "Sn", "Sn", "Sn", "Sn", "Sn", "Sn", "Sn", "Sn", "Sn"], "positions_angstrom": [[0.344, 11.64, 13.568], [1.715, 9.0, 13.579], [3.056, 6.39, 13.539], [4.393, 3.8, 13.546], [5.687, 1.238, 13.584], [-0.987, 14.314, 13.569], [4.236, 16.975, 13.57], [3.741, 15.058, 12.916], [-1.465, 12.398, 12.906], [-0.126, 9.744, 12.912], [1.181, 7.102, 12.932], [2.488, 4.476, 12.951], [2.388, 17.654, 12.903], [3.775, 1.883, 12.936], [3.243, 11.46, 12.329], [4.562, 8.843, 12.326], [-0.656, 6.218, 12.316], [0.652, 3.601, 12.323], [1.95, 0.986, 12.322], [1.925, 14.086, 12.334], [0.59, 16.698, 12.319], [1.334, 12.146, 11.75], [2.652, 9.522, 11.748], [3.969, 6.9, 11.747], [5.278, 4.283, 11.742], [0.053, 1.673, 11.751], [0.011, 14.766, 11.741], [-1.314, 17.385, 11.747], [-1.994, 13.758, 11.223], [-0.676, 11.138, 11.221], [0.642, 8.519, 11.231], [1.953, 5.894, 11.227], [3.264, 3.273, 11.229], [3.213, 16.369, 11.212], [4.573, 0.656, 11.22], [2.61, 14.425, 10.372], [3.927, 11.808, 10.371], [-1.284, 9.192, 10.371], [0.035, 6.574, 10.372], [1.348, 3.954, 10.377], [1.292, 17.042, 10.364], [2.655, 1.334, 10.374], [1.967, 10.823, 9.988], [3.282, 8.204, 9.987], [4.594, 5.586, 9.982], [5.908, 2.967, 9.982], [0.692, 0.348, 9.984], [0.652, 13.441, 9.99], [-0.666, 16.058, 9.982], [-1.27, 14.115, 9.161], [0.044, 11.497, 9.161], [1.359, 8.878, 9.161], [2.674, 6.26, 9.161], [3.988, 3.642, 9.161], [3.944, 16.733, 9.161], [5.303, 1.024, 9.161], [3.318, 13.14, 8.696], [4.633, 10.522, 8.696], [-0.582, 7.904, 8.696], [0.733, 5.286, 8.696], [2.048, 2.667, 8.696], [2.003, 15.759, 8.696], [3.362, 0.049, 8.696], [1.369, 13.801, 7.897], [2.684, 11.183, 7.897], [3.998, 8.564, 7.897], [5.313, 5.946, 7.897], [0.098, 3.328, 7.897], [0.054, 16.419, 7.897], [1.413, 0.71, 7.897], [-0.575, 12.824, 7.48], [0.74, 10.206, 7.48], [2.054, 7.588, 7.48], [3.369, 4.969, 7.48], [4.684, 2.351, 7.48], [-1.89, 15.442, 7.48], [3.325, 18.061, 7.48], [3.994, 13.48, 6.587], [-1.22, 10.862, 6.587], [0.094, 8.243, 6.587], [1.409, 5.625, 6.587], [2.724, 3.007, 6.587], [2.679, 16.098, 6.587], [4.038, 0.388, 6.587], [2.026, 12.492, 6.297], [3.34, 9.873, 6.297], [4.655, 7.255, 6.297], [-0.56, 4.637, 6.297], [0.755, 2.019, 6.297], [0.711, 15.11, 6.297], [-0.604, 17.728, 6.297], [0.063, 13.143, 5.5], [1.378, 10.525, 5.5], [2.692, 7.907, 5.5], [4.007, 5.289, 5.5], [5.322, 2.67, 5.5], [-1.252, 15.762, 5.5], [0.107, 0.052, 5.5], [6.168, 15.068, 15.46], [5.891, 20.905, 15.347], [6.423, 27.541, 15.512], [9.124, 14.621, 15.546], [2.731, 21.515, 15.332], [3.002, 26.921, 15.487], [3.937, 11.837, 15.528], [4.113, 18.364, 15.266], [4.318, 24.047, 15.449], [7.275, 12.078, 15.616], [0.852, 17.882, 15.397], [1.005, 24.576, 15.574], [4.786, 11.91, 18.374], [4.92, 18.014, 18.533], [5.269, 24.131, 18.306], [8.096, 11.915, 18.644], [8.185, 18.065, 18.304], [8.558, 24.131, 18.65], [5.164, 14.957, 18.35], [5.496, 21.068, 18.314], [5.488, 27.188, 18.414], [8.456, 15.005, 18.41], [8.689, 21.077, 18.398], [2.362, 27.198, 18.412], [6.158, 14.977, 21.296], [6.355, 21.086, 21.296], [6.552, 27.195, 21.296], [9.422, 14.977, 21.296], [3.09, 21.086, 21.296], [3.287, 27.195, 21.296], [6.875, 11.922, 21.296], [7.072, 18.031, 21.296], [7.269, 24.141, 21.296], [10.14, 11.922, 21.296], [3.808, 18.031, 21.296], [4.005, 24.141, 21.296], [4.427, 11.922, 24.23], [4.624, 18.031, 24.23], [4.821, 24.141, 24.23], [7.692, 11.922, 24.23], [7.888, 18.031, 24.23], [8.086, 24.141, 24.23], [5.342, 14.976, 24.23], [5.539, 21.086, 24.23], [5.736, 27.195, 24.23], [8.606, 14.976, 24.23], [8.803, 21.086, 24.23], [2.471, 27.195, 24.23]]}, "structure_relaxed_by_DFT": {"cell_angstrom": [[6.529, 0.0, 0.0], [-2.674, 18.328, 0.0], [0.0, 0.0, 29.73]], "elements": ["N", "N", "N", "N", "N", "N", "N", "Ta", "Ta", "Ta", "Ta", "Ta", "Ta", "Ta", "N", "N", "N", "N", "N", "N", "N", "Ta", "Ta", "Ta", "Ta", "Ta", "Ta", "Ta", "N", "N", "N", "N", "N", "N", "N", "Ta", "Ta", "Ta", "Ta", "Ta", "Ta", "Ta", "N", "N", "N", "N", "N", "N", "N", "Ta", "Ta", "Ta", "Ta", "Ta", "Ta", "Ta", "N", "N", "N", "N", "N", "N", "N", "Ta", "Ta", "Ta", "Ta", "Ta", "Ta", "Ta", "N", "N", "N", "N", "N", "N", "N", "Ta", "Ta", "Ta", "Ta", "Ta", "Ta", "Ta", "N", "N", "N", "N", "N", "N", "N", "Ta", "Ta", "Ta", "Ta", "Ta", "Ta", "Ta", "Sn", "Sn", "Sn", "Sn", "Sn", "Sn", "Sn", "Sn", "Sn", "Sn", "Sn", "Sn", "Sn", "Sn", "Sn", "Sn", "Sn", "Sn", "Sn", "Sn", "Sn", "Sn", "Sn", "Sn", "Sn", "Sn", "Sn", "Sn", "Sn", "Sn", "Sn", "Sn", "Sn", "Sn", "Sn", "Sn", "Sn", "Sn", "Sn", "Sn", "Sn", "Sn", "Sn", "Sn", "Sn", "Sn", "Sn", "Sn"], "positions_angstrom": [[0.298, 11.604, 13.571], [1.73, 8.986, 13.567], [3.081, 6.392, 13.523], [4.416, 3.797, 13.531], [5.703, 1.261, 13.565], [-1.008, 14.298, 13.572], [4.178, 16.935, 13.572], [3.762, 15.062, 12.897], [-1.44, 12.41, 12.891], [-0.076, 9.732, 12.895], [1.238, 7.1, 12.914], [2.519, 4.472, 12.965], [2.385, 17.687, 12.894], [3.765, 1.878, 12.957], [3.266, 11.477, 12.34], [4.601, 8.854, 12.335], [-0.632, 6.224, 12.317], [0.669, 3.606, 12.325], [1.953, 0.981, 12.324], [1.945, 14.095, 12.342], [0.6, 16.71, 12.33], [1.347, 12.148, 11.719], [2.672, 9.53, 11.719], [3.982, 6.912, 11.72], [5.284, 4.297, 11.724], [0.064, 1.677, 11.724], [0.021, 14.763, 11.716], [-1.304, 17.379, 11.711], [-1.981, 13.767, 11.207], [-0.661, 11.146, 11.204], [0.663, 8.524, 11.213], [1.966, 5.9, 11.218], [3.269, 3.276, 11.233], [3.222, 16.378, 11.199], [4.577, 0.663, 11.217], [2.62, 14.431, 10.371], [3.94, 11.816, 10.369], [-1.269, 9.2, 10.369], [0.044, 6.579, 10.37], [1.354, 3.958, 10.379], [1.298, 17.044, 10.367], [2.66, 1.335, 10.375], [1.987, 10.837, 10.0], [3.304, 8.217, 9.996], [4.614, 5.595, 9.996], [5.927, 2.976, 9.998], [0.712, 0.352, 9.998], [0.672, 13.448, 10.001], [-0.65, 16.066, 9.996], [-1.27, 14.115, 9.161], [0.044, 11.497, 9.161], [1.359, 8.878, 9.161], [2.674, 6.26, 9.161], [3.988, 3.642, 9.161], [3.944, 16.733, 9.161], [5.303, 1.024, 9.161], [3.318, 13.14, 8.696], [4.633, 10.522, 8.696], [-0.582, 7.904, 8.696], [0.733, 5.286, 8.696], [2.048, 2.667, 8.696], [2.003, 15.759, 8.696], [3.362, 0.049, 8.696], [1.369, 13.801, 7.897], [2.684, 11.183, 7.897], [3.998, 8.564, 7.897], [5.313, 5.946, 7.897], [0.098, 3.328, 7.897], [0.054, 16.419, 7.897], [1.413, 0.71, 7.897], [-0.575, 12.824, 7.48], [0.74, 10.206, 7.48], [2.054, 7.588, 7.48], [3.369, 4.969, 7.48], [4.684, 2.351, 7.48], [-1.89, 15.442, 7.48], [3.325, 18.061, 7.48], [3.994, 13.48, 6.587], [-1.22, 10.862, 6.587], [0.094, 8.243, 6.587], [1.409, 5.625, 6.587], [2.724, 3.007, 6.587], [2.679, 16.098, 6.587], [4.038, 0.388, 6.587], [2.026, 12.492, 6.297], [3.34, 9.873, 6.297], [4.655, 7.255, 6.297], [-0.56, 4.637, 6.297], [0.755, 2.019, 6.297], [0.711, 15.11, 6.297], [-0.604, 17.728, 6.297], [0.063, 13.143, 5.5], [1.378, 10.525, 5.5], [2.692, 7.907, 5.5], [4.007, 5.289, 5.5], [5.322, 2.67, 5.5], [-1.252, 15.762, 5.5], [0.107, 0.052, 5.5], [6.193, 15.138, 15.433], [5.91, 20.947, 15.302], [6.488, 27.462, 15.49], [9.037, 14.536, 15.461], [2.843, 21.356, 15.238], [2.907, 26.851, 15.392], [3.773, 11.842, 15.442], [4.102, 18.272, 15.297], [4.227, 24.028, 15.306], [7.121, 12.013, 15.648], [0.738, 18.013, 15.274], [1.023, 24.368, 15.537], [4.635, 11.832, 18.255], [4.745, 17.958, 18.404], [4.99, 24.043, 18.156], [8.12, 11.852, 18.602], [7.944, 17.989, 18.15], [8.463, 24.101, 18.564], [5.071, 14.889, 18.222], [5.425, 21.01, 18.201], [5.448, 27.1, 18.272], [8.487, 14.965, 18.292], [8.547, 21.028, 18.217], [2.406, 27.145, 18.267], [6.041, 14.914, 21.172], [6.238, 21.023, 21.172], [6.435, 27.133, 21.172], [9.305, 14.914, 21.172], [2.973, 21.023, 21.172], [3.17, 27.133, 21.172], [6.758, 11.859, 21.172], [6.955, 17.969, 21.172], [7.152, 24.078, 21.172], [10.023, 11.859, 21.172], [3.691, 17.969, 21.172], [3.888, 24.078, 21.172], [4.31, 11.859, 24.106], [4.507, 17.969, 24.106], [4.704, 24.078, 24.106], [7.574, 11.859, 24.106], [7.771, 17.969, 24.106], [7.968, 24.078, 24.106], [5.224, 14.914, 24.106], [5.422, 21.023, 24.106], [5.618, 27.133, 24.106], [8.489, 14.914, 24.106], [8.686, 21.023, 24.106], [2.354, 27.133, 24.106]]}, "work_of_adhesion_is_capped": "The calculated work to part is larger than the metal's own work of cohesion, so the work of adhesion is the latter. The work to part is the interface's, and a margin of under about 0.1 J/m² doesn't settle which would break first.", "notes_on_the_results": {"warnings": ["The first layer's atoms have moved sideways against one another by 1.4 Å in rms, so that layer has turned or rearranged under the rest of the film, and the results are for that structure. In PET-MAD this placing takes 0.99 J/m² to part, against a median of 0.98 for all 16."]}, "run_times": ["search of a film's placings with PET-MAD (146 atoms): 131 s on 16 vCPUs (AMD EPYC).", "r²SCAN+rVV10 relaxation of a slab, 5 runs (48 to 146 atoms): 45 to 864 s each on 16 vCPUs (AMD EPYC, Intel Xeon)."]}